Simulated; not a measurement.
{"property": "core-level binding energies and their shifts (XPS)", "surface": "bare hexagonal La₂O₃(0001)", "species": "NF3 (nitrogen trifluoride), after a reaction on the surface. It is split into NO (with O from the slab, bonded to the surface's La and O) and 3 × F (bonded to the surface's La). Within the adsorbate 3 F–N bonds opened. Within the slab 3 La–O bonds opened and 2 La–O bonds formed.", "structure_from": "r²SCAN+rVV10 in our DFT code relaxed it, after a search with a learned potential. That search was for the whole adsorbate and met this product on the way, so other products may lie lower, and the barrier to it wasn't calculated. In that functional it lies at -6.75 eV from the clean slab and the free adsorbate.", "series": ["Core levels of the products of the adsorption of fluorinating gases on bare hexagonal La₂O₃(0001), changing the gas", "Core levels of the products of the adsorption of the compounds MF3 on bare hexagonal La₂O₃(0001), changing the central atom M", "Core levels of the products of the adsorption of NF3 on bare oxides, changing the oxide"], "slab": "The slab was cut from the bulk crystal, with 2 layers of five planes, of which the lowest is held. Its back is bare and relaxed. Here its cell has 54 O, 36 La, N and 3 F in all, on 1.20 nm², which makes 0.83 of the added species per nm².", "definition": "A binding energy is the energy that takes one electron out of that atom's core shell, with the other electrons relaxed and the nuclei held, as in the main line of an X-ray photoelectron spectrum (XPS). It counts from the clean face's vacuum level, with the substrate's own lines held where they are on the clean face, as spectra are aligned in practice. A measured spectrum counts from the sample's Fermi level, and so lies several eV lower, so it's the distances between the lines here, the substrate's included, that compare with one. A shift is this line less the other, so that a positive one is a higher binding energy. Its initial-state part is the change in the depth of the shell's Kohn–Sham level without a hole, and its final-state part is the rest, which is negative where the hole is better screened. Satellites, multiplets and vibrations are left out.", "method": "Plane-wave PAW DFT in VASP 6.6.1, in r²SCAN, HSE06 and PBEsol, all on that one structure, with a cutoff of 450 eV, real-space projectors, Gaussian smearing of 0.05 eV, the Γ point, and the Coulomb kernel cut off across the vacuum. The PAW files are O, La, N_GW and F. Each energy is the difference of two self-consistent total energies, with and without the hole (ΔSCF). The hole is spherical and has no spin, and the rest of the core is frozen. The runs have no spin. The electron leaves the slab. Our own classical correction turns the thin slab, with a hole in every cell, into a thick solid with one hole. It treats the hole as a charge in a layered dielectric (after Komsa and Pasquarello, Phys. Rev. Lett. 110, 095505, 2013), whose permittivity is the slab's own answer to a field in r²SCAN. With a hole the bands' fillings are held, with few or no empty bands, so VASP's warnings of too few bands and of their order are expected. The energy is minimised until a step gains under 3 meV, or for at most 16 steps (twice, if those still gain over 30), in PBEsol from the ground state's orbitals, and then in each other functional from the last one's. That aims at the state which grows out of the ground state, though where the hole pulls an empty level down, electrons can drift into it. Charges are Bader's, from critic2, and count the hole's own. They're only a rough guide to a shift, since a hole makes its atom's basin swell, and the border between two atoms of one element moves easily. So a species' gain of Bader electrons overstates what the hole draws from the slab, most of all where its atom is bonded to the surface. A bond here is a distance within about 0.4 Å of the sum of two covalent radii.", "scale": "The calculation gives only differences, so each functional is made to match one measured line of each element, which no shift depends on: F 1s at 694.31 eV in HF gas (as given by Beach, 1985); N 1s at 405.52 eV in NH3 gas (as given by Jana and Herbert, 2023); O 1s at 539.9 eV in H2O gas (as given by Ozaki et al., 2016).", "known_errors": "Our lab check was on OH, water and small molecules on oxides, half of them on TiO₂. r²SCAN missed 14 measured shifts between two lines of one element in one sample by 0.30 eV on average, or 11% of their mean size (HSE06 by 0.31 eV and PBEsol by 0.29 eV), and by 1.1 at most, and had the right sign in 14 of the 14 of 0.2 eV or more. It missed 4 distances between lines of unlike elements by 0.34 eV on average, or 0.16% (HSE06 by 0.26 eV and PBEsol by 0.53 eV), and by 0.5 at most. That met our own marks. It had no case like this one, with such a species on this sort of substrate, so these values' errors may be larger. On the molecules by which we chose the PAW files, r²SCAN's shifts differed on average from those of all-electron PySCF, whose whole core relaxes, by 0.03 eV for F (3%; 8 molecules; 0.01 eV in the final-state part alone), 0.04 eV for N (1%; 8 molecules; 0.02 eV in the final-state part alone) and 0.03 eV for O (2%; 8 molecules; 0.05 eV in the final-state part alone). In tests on a few insulators and semiconductors, a line moved by 0.03 eV on average and 0.16 at most with the holes twice as far apart, at the same coverage (21 holes, in PBEsol); by 0.03 eV on average and 0.10 at most with a thicker slab (9 holes, in PBEsol); by 0.01 eV on average and 0.08 at most with a finer k-mesh (15 holes, in PBEsol); by 0.03 eV on average and 0.13 at most with a cutoff of 600 eV and exact projectors (9 holes, in r²SCAN). Between our thin slabs of one compound, the distance of the substrate's own lines from each other varies by up to about 0.4 eV (0.7 in SrTiO₃). No shift of a surface species from a free molecule was checked against measurements, and such a one also has the error of the face's vacuum level. The lines are for this coverage, and include the field of the species in the other cells. In three PBEsol tests outside metals, a quarter of the coverage moved a line by 0.14 to 0.37 eV, or 14 to 27% of the species' change to the vacuum level. A line also depends on its structure: bonds 0.02 Å shorter moved one molecule's Hf 4f by 0.22 eV.", "not_calculated": "La's line, which charge transfer splits in two.", "substrate": {"about": "Its own lines are of a hole on one atom near the clean slab's middle, which is only 5 Å under its outermost atoms, moved by their initial-state shifts to the mean of that element's atoms there.", "doubt": "The energy of the hole in O was slow to settle, so such a line, and the shifts from it, are less sure.", "binding_energy_eV": {"O 1s": {"r²SCAN": 533.14, "HSE06": 533.09, "PBEsol": 533.43}}, "electronic_permittivity_in_the_slab's_middle_in_r²SCAN": 4.4, "change_of_the_vacuum_level_from_the_clean_face's_in_r²SCAN_eV": 0.49}, "lines": [{"line": "F 1s", "atom": "F1", "which_is": "F, bonded to 3 La of the surface", "atoms_like_it_with_itself": 2, "bond_lengths_ang": {"surface La": [2.45, 2.57, 2.6]}, "height_over_the_clean_face's_outermost_heavy_atom_ang": 0.8, "doubt": "Its energy was slow to settle, as La₂O₃'s is without a hole too, and so is a little less sure.", "binding_energy_eV": {"r²SCAN": 688.09, "HSE06": 688.03, "PBEsol": 688.14}, "shifts": [{"from": "free NF3's F bonded to N", "eV": {"r²SCAN": -6.71, "HSE06": -6.82, "PBEsol": -6.63}, "initial-state_part_in_r²SCAN_eV": -4.74, "final-state_part_in_r²SCAN_eV": -1.97}], "in_r²SCAN": {"bader_charge_without_and_with_the_hole_e": [-0.82, -0.03], "species'_gain_of_bader_electrons_with_the_hole": 0.23, "range_of_the_like_atoms'_initial-state_shifts_from_this_one_eV": [0.0, 0.07], "correction_for_the_hole's_images_already_included_eV": 2.89}}, {"line": "F 1s", "atom": "F2", "which_is": "F, bonded to 3 La of the surface", "atoms_like_it_with_itself": 1, "bond_lengths_ang": {"surface La": [2.38, 2.54, 2.55]}, "height_over_the_clean_face's_outermost_heavy_atom_ang": 0.4, "doubt": "Its energy was slow to settle, as La₂O₃'s is without a hole too, and so is a little less sure.", "binding_energy_eV": {"r²SCAN": 689.14, "HSE06": 689.12, "PBEsol": 689.13}, "shifts": [{"from": "free NF3's F bonded to N", "eV": {"r²SCAN": -5.66, "HSE06": -5.73, "PBEsol": -5.64}, "initial-state_part_in_r²SCAN_eV": -3.69, "final-state_part_in_r²SCAN_eV": -1.97}], "in_r²SCAN": {"bader_charge_without_and_with_the_hole_e": [-0.82, -0.04], "species'_gain_of_bader_electrons_with_the_hole": 0.2, "correction_for_the_hole's_images_already_included_eV": 2.83}}, {"line": "N 1s", "atom": "N3", "which_is": "N, bonded to 2 O and La of the surface", "atoms_like_it_with_itself": 1, "bond_lengths_ang": {"surface O": [1.18, 1.36], "surface La": [2.72]}, "height_over_the_clean_face's_outermost_heavy_atom_ang": 1.7, "doubt": "Its energy was slow to settle, as La₂O₃'s is without a hole too, and so is a little less sure.", "binding_energy_eV": {"r²SCAN": 407.18, "HSE06": 407.96, "PBEsol": 407.17}, "shifts": [{"from": "free NF3's N bonded to 3 F", "eV": {"r²SCAN": -7.03, "HSE06": -6.55, "PBEsol": -6.96}, "initial-state_part_in_r²SCAN_eV": -3.44, "final-state_part_in_r²SCAN_eV": -3.59}], "in_r²SCAN": {"bader_charge_without_and_with_the_hole_e": [0.52, 0.05], "species'_gain_of_bader_electrons_with_the_hole": 1.45, "correction_for_the_hole's_images_already_included_eV": 2.73}}, {"line": "O 1s", "atom": "O4", "which_is": "surface O bonded to N of the species", "atoms_like_it_with_itself": 1, "bond_lengths_ang": {"species N": [1.18]}, "height_over_the_clean_face's_outermost_heavy_atom_ang": 2.7, "doubt": "Its energy was slow to settle, as La₂O₃'s is without a hole too, and so is a little less sure.", "binding_energy_eV": {"r²SCAN": 537.39, "HSE06": 537.81, "PBEsol": 537.39}, "shifts": [{"from": "the substrate's own line", "eV": {"r²SCAN": 4.25, "HSE06": 4.72, "PBEsol": 3.97}, "initial-state_part_in_r²SCAN_eV": 3.5, "final-state_part_in_r²SCAN_eV": 0.75}], "in_r²SCAN": {"bader_charge_without_and_with_the_hole_e": [-0.49, -0.39], "correction_for_the_hole's_images_already_included_eV": 2.89}}, {"line": "O 1s", "atom": "O5", "which_is": "surface O bonded to 3 La, and to N of the species", "atoms_like_it_with_itself": 1, "bond_lengths_ang": {"La": [2.49, 2.69, 2.72], "species N": [1.36]}, "height_over_the_clean_face's_outermost_heavy_atom_ang": 0.6, "doubt": "Its energy was slow to settle, as La₂O₃'s is without a hole too, and so is a little less sure.", "binding_energy_eV": {"r²SCAN": 536.78, "HSE06": 536.89, "PBEsol": 536.89}, "shifts": [{"from": "the substrate's own line", "eV": {"r²SCAN": 3.65, "HSE06": 3.8, "PBEsol": 3.47}, "initial-state_part_in_r²SCAN_eV": 2.75, "final-state_part_in_r²SCAN_eV": 0.9}], "in_r²SCAN": {"bader_charge_without_and_with_the_hole_e": [-0.83, -0.49], "correction_for_the_hole's_images_already_included_eV": 2.99}}, {"line": "O 1s", "atom": "O6", "which_is": "surface O bonded to 4 La", "atoms_like_it_with_itself": 2, "bond_lengths_ang": {"La": [2.28, 2.34, 2.41, 2.71]}, "height_over_the_clean_face's_outermost_heavy_atom_ang": -0.8, "doubt": "Its energy was slow to settle, as La₂O₃'s is without a hole too, and so is a little less sure.", "binding_energy_eV": {"r²SCAN": 533.13, "HSE06": 533.1, "PBEsol": 533.4}, "shifts": [{"from": "the substrate's own line", "eV": {"r²SCAN": -0.01, "HSE06": 0.01, "PBEsol": -0.02}, "initial-state_part_in_r²SCAN_eV": -0.19, "final-state_part_in_r²SCAN_eV": 0.18}], "in_r²SCAN": {"bader_charge_without_and_with_the_hole_e": [-1.36, -0.84], "range_of_the_like_atoms'_initial-state_shifts_from_this_one_eV": [0.0, 0.06], "correction_for_the_hole's_images_already_included_eV": 2.72}}], "agreement_of_the_functionals": {"shifts_whose_sign_they_agree_on": 5, "shifts_whose_sign_they_disagree_on": 0, "other_shifts_within_0.1_eV_of_zero_in_one_or_more": 1, "their_mean_span": "0.31 eV, or 7% of the shifts' mean size"}, "clean_face's_top_atoms'_binding_energies_in_r²SCAN_eV": ["O bonded to 3 La, 0.0 Å deep: 533.11", "O bonded to 6 La, 2.1 Å deep: 532.89"], "structure": {"about": "In Å, with z along the outward normal. The atoms with lines are numbered, and the rest of the species and the slab's nearest atoms follow.", "cell_ang": [[11.786, 0.0, 0.0], [-5.893, 10.207, 0.0], [0.0, 0.0, 23.0]], "atoms": ["F1 0.00 0.00 0.00", "F2 -2.10 -1.48 -0.46", "N3 -4.31 -5.36 0.81", "O4 -3.83 -5.22 1.88", "O5 -3.64 -4.81 -0.23", "O6 -5.82 -8.01 -1.64", "F -5.74 -3.16 -0.05", "La -5.88 -5.75 -1.39", "La -1.85 0.90 -1.33", "La -4.00 -2.45 -1.52", "La 2.06 0.88 -1.26", "La -7.74 -2.57 -1.38", "La -1.78 -5.86 -1.51", "La 0.21 -2.31 -1.18", "La -5.86 -8.05 -4.35", "O -5.88 -1.13 -1.83", "O -9.54 -1.42 -0.66", "O -7.86 -4.84 -0.80", "O -8.00 -6.84 -3.05", "O -3.61 -6.70 -2.94", "O 0.01 -0.56 -2.84", "O -5.69 -3.86 -2.87", "O -3.39 -0.21 -2.79", "O -2.22 -3.58 -2.78"]}, "run_times": ["the ground state of a slab in VASP, in PBEsol and then r²SCAN and then HSE06, with its answer to a field (94 atoms): 5,100 s on 16 vCPUs (AMD EPYC).", "a core hole of a slab in VASP, in PBEsol and then r²SCAN and then HSE06, 6 runs (94 atoms): 1,219 to 3,395 s each on 16 vCPUs (AMD EPYC, Intel Xeon)."]}